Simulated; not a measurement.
{"formula": "TaNbPd4", "space_group": "Pmmm", "property": "orbital make-up of the electronic states", "method": {"name": "r²SCAN, with Löwdin's projections of the states", "program": "our DFT code", "known_error": "In our tests on 61 crystals, our DFT code and VASP agreed within 0.05 eV on a centre and 1 point on a share nine times in ten, but another choice of orbitals often changes a share by 10 to 60% of itself, and typically moves a centre by 0.1 eV, or by 0.3 for an early metal's d and 0.7 for a metal's p."}, "notes": ["Our DFT code projects the states on free atoms' orbitals, made orthogonal by Löwdin's method, and our own script averages over energy, so counts and shares are approximate.", "A shell's centre is the mean energy of the middle 80% of its filled states, over all its element's atoms, and its marks are the means around their 10% and 90% points. Its count includes its share of the bonds, so a formally empty shell has one too.", "Energies are from the Fermi level, and states are counted down to −12 eV, or −17 for Ta 5d and Nb 4d. A shell may have gaps between its marks, so its centre is a mean and needn't be a level. Weight in a distant band can pull a mark far out, and the centre too.", "Densities of states are of both spins, and are converged to about 5%, except beside narrow peaks and in dips. Those at the Fermi level are averaged over about 0.1 eV, so beside a steep edge they take in its tail.", "The rest of the states lies in shells that aren't named, such as most elements' outer s, or in no orbital, as between the atoms. Most metals' empty p shells aren't projected on, so their neighbours' counts and shares take in part of that weight.", "These states are calculated without spin–orbit coupling, which would split Ta 5d."], "values": {"filled_shells": {"Ta 5d": {"electrons_per_atom": 3.8, "centre_eV": -2.72, "lower_mark_eV": -5.4, "upper_mark_eV": -0.4}, "Nb 4d": {"electrons_per_atom": 4.1, "centre_eV": -2.5, "lower_mark_eV": -5.2, "upper_mark_eV": -0.4}, "Pd 4d": {"electrons_per_atom": 9.2, "centre_eV": -3.5, "lower_mark_eV": -5.3, "upper_mark_eV": -1.6}}, "states_at_the_fermi_level_per_eV_per_atom": 0.58, "mean_states_per_eV_per_atom_in_ranges_from_the_fermi_level": {"−1.5 to 0 eV": 0.75, "−0.3 to 0 eV": 0.65, "0 to 0.3 eV": 0.54, "0 to 1.5 eV": 0.48}, "shares_at_the_fermi_level_percent": {"Nb 4d": 30, "Pd 4d": 27, "Ta 5d": 26, "the rest": 17}, "states_at_the_fermi_level_per_eV_per_atom_of_its_element": {"Ta 5d": 0.93, "Nb 4d": 1.06, "Pd 4d": 0.23}}, "structure": {"cell": {"a": 2.853, "b": 3.884, "c": 8.425}, "sites": [["Ta", "1a", 0, 0, 0], ["Nb", "1h", 0.5, 0.5, 0.5], ["Pd", "2q", 0, 0, 0.3333], ["Pd", "2t", 0.5, 0.5, 0.1651]], "relaxed_in": "r²SCAN", "starting_structure": "a calculated one from the Open Quantum Materials Database"}, "ground_state": {"method": "r²SCAN", "program": "our DFT code", "energy_above_hull_meV_per_atom": 1, "magnetic_order": "none"}, "notes_on_the_results": {"notes": ["Within 1.5 eV of the Fermi level the density of states, per eV and atom and averaged over about 0.1 eV, is highest (1.26) at −1.40 eV. Within 1.5 eV of the Fermi level it is lowest (0.35) at +1.35 eV."]}, "run_times": {"this_property": ["Our DFT code, r²SCAN single point with density of states (6 atoms, 540 k-points, 3,128-point k-mesh for the density of states): 18 s on 16 vCPUs (AMD EPYC)."]}}